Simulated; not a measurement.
{"formula": "Hg3Cd3P2Cl6", "space_group": "P-3m1", "property": "electric field gradients and quadrupole couplings", "method": {"name": "r²SCAN+rVV10", "program": "dft", "known_error": "These runs use's own PAW data, which differ from the ground state's."}, "notes": ["The gradients are for atoms at rest. Vzz is the tensor's principal value of largest size. A coupling is the size of eQVzz/h, for the isotope's tabulated quadrupole moment Q (Stone, IAEA, INDC(NDS)-0833, 2021). A site's number counts its element's sites in the structure's order.", "Spin–orbit coupling is left out, which can move the gradients at and beside Hg. In our tests it moved some heavy elements' by next to nothing, and Bi's in Bi₂Se₃ by over half.", "We haven't compared a gradient at Hg with measurement, so the known error doesn't cover it.", "The remaining notes are on the crystal's structure and ground state.", "The gap in r²SCAN+rVV10 is typically 20 to 30% too narrow, by our tests."], "caution": "Some of these results are doubtful; see the notes after them.", "values": {"sites": {"Hg": {"Vzz_1e21_V_per_m2": -79.0, "asymmetry": 0.11, "Vzz_axis": "towards a neighbouring P", "isotope": "201Hg", "quadrupole_coupling_size_MHz": 739, "highest_NQR_line_MHz": 370}, "Cd1": {"Vzz_1e21_V_per_m2": 4.51, "asymmetry": 0.0}, "Cd2": {"Vzz_1e21_V_per_m2": -15.3, "asymmetry": 0.0}, "P": {"Vzz_1e21_V_per_m2": -0.68, "asymmetry": 0.0}, "Cl": {"Vzz_1e21_V_per_m2": 7.59, "asymmetry": 0.94, "isotope": "35Cl", "quadrupole_coupling_size_MHz": 15.0, "highest_NQR_line_MHz": 8.52}}}, "structure": {"cell": {"a": 7.518, "c": 7.438}, "sites": [["Hg", "3e", 0.5, 0, 0], ["Cd", "1b", 0, 0, 0.5], ["Cd", "2d", "1/3", "2/3", 0.4793], ["P", "2d", "1/3", "2/3", 0.1423], ["Cl", "6i", 0.1721, 0.8279, 0.682]], "relaxed_in": "r²SCAN+rVV10", "starting_structure": "a calculated one, made by putting other elements into a structure from the Materials Project or the Crystallography Open Database and relaxing it with the learned potential PET-OMat"}, "ground_state": {"method": "r²SCAN+rVV10", "program": "dft", "energy_above_hull_meV_per_atom": 20, "magnetic_order": "none"}, "notes_on_the_results": {"notes": ["Among the atoms of Hg, Vzz lies along 3 different directions.", "Where the asymmetry is near 1, Vzz's sign and axis say little."]}, "run_times": {"this_property": ["r²SCAN+rVV10 single point with electric field gradients (14 atoms, 5×5×5 k-mesh): 34 s on 4 vCPUs (Intel Xeon)."]}}